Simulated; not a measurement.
{"formula": "AgTi(SO4)2", "space_group": "C2/m", "property": "orbital make-up of the electronic states", "method": {"name": "r²SCAN+U (U = 1.4 eV on Ti), with Löwdin's projections of the states", "program": "our DFT code", "known_error": "In our tests on eleven compounds of Cr to Ni, VASP's U, which acts on other orbitals than our DFT code's, gave the d states 1 to 9 points more of the valence edge, in one made the lowest empty state another band's, and moved the d states' centre up by up to 0.4 eV and the anion's p down by up to 0.6 in the five where those were compared, while another choice of orbitals often changes a share by 10 to 60% of itself."}, "notes": ["Our DFT code projects the states on free atoms' orbitals, made orthogonal by Löwdin's method, and our own script averages over energy, so counts and shares are approximate.", "A shell's centre is the mean energy of the middle 80% of its filled states, over all its element's atoms, and its marks are the means around their 10% and 90% points. Its count includes its share of the bonds, so a formally empty shell has one too.", "What a shell has below the lowest energy that is counted, as in the 2s bands of N, O and F, is left out, so its count can be short.", "Energies are from the valence-band top, and states are counted down to −12 eV. A shell may have gaps between its marks, so its centre is a mean and needn't be a level. Weight in a distant band can pull a mark far out, and the centre too.", "The U lowers the filled states of the shell that it acts on and raises the empty ones, so these figures depend on its size.", "The shares of the highest filled and the lowest empty state are means over any states that are degenerate with them. Those within 0.3 eV can differ, since a flatter band nearby can outweigh that state.", "The rest of the states lies in shells that aren't named, such as most elements' outer s, or in no orbital, as between the atoms. Most metals' empty p shells aren't projected on, so their neighbours' counts and shares take in part of that weight.", "The remaining notes are on the crystal's structure and ground state.", "r²SCAN+U can choose the wrong magnetic order, or give one to a crystal that really has none.", "A U can give moments to a compound with one d electron that really has none, as it does the metal SrVO₃, and VO₂, whose ions really pair."], "caution": "The crystal's structure or ground state is in some doubt; see the notes after the results.", "structure": {"cell": {"a": 8.233, "b": 5.297, "c": 7.236, "beta": 90.23}, "sites": [["Ag", "2a", 0, 0, 0], ["Ti", "2c", 0, 0, 0.5], ["S", "4i", 0.3528, 0, 0.2815], ["O", "4i", 0.2378, 0, 0.4388], ["O", "4i", 0.2749, 0, 0.1025], ["O", "8j", 0.0413, 0.2718, 0.6989]], "relaxed_in": "r²SCAN+U (U = 1.4 eV on Ti)", "starting_structure": "a calculated one from the Alexandria database"}, "values": {"filled_shells": {"Ag 4d": {"electrons_per_atom": 10.0, "centre_eV": -1.73, "lower_mark_eV": -3.2, "upper_mark_eV": -1.1}, "Ti 3d": {"electrons_per_atom": 2.1, "centre_eV": -3.23, "lower_mark_eV": -9.3, "upper_mark_eV": 0.0}, "S 3p": {"electrons_per_atom": 1.2, "centre_eV": -8.26, "lower_mark_eV": -9.1, "upper_mark_eV": -5.4}, "O 2p": {"electrons_per_atom": 4.9, "centre_eV": -5.04, "lower_mark_eV": -9.1, "upper_mark_eV": -2.5}}, "shares_within_0.3_eV_of_the_valence_band_top_percent": {"Ti 3d": 81, "O 2p": 13, "Ag 4d": 2, "S 3p": 1, "the rest": 3}, "shares_within_0.3_eV_of_the_conduction_band_bottom_percent": {"Ti 3d": 87, "O 2p": 9, "S 3p": 1, "the rest": 3}, "shares_of_the_highest_filled_state_percent": {"Ti 3d": 81, "O 2p": 12, "Ag 4d": 3, "S 3p": 1, "the rest": 3}, "shares_of_the_lowest_empty_state_percent": {"Ti 3d": 87, "O 2p": 8, "S 3p": 2, "the rest": 2}}, "ground_state": {"method": "r²SCAN+U", "program": "our DFT code", "energy_above_hull_meV_per_atom": 16, "magnetic_order": "antiferromagnetic"}, "notes_on_the_results": {"notes": ["The remaining notes are on the crystal's structure and ground state.", "The electrons with a U may settle in several states, and this is the lowest that a search found in this cell."]}, "run_times": {"this_property": ["Our DFT code, r²SCAN+U single point with density of states (24 atoms, 60 k-points, 672-point k-mesh for the density of states, spin-polarised): 2.2 min on 16 vCPUs (AMD EPYC)."]}}